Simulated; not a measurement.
{"formula": "Ba3Ag5", "space_group": "Cmcm", "property": "electric field gradients and quadrupole couplings", "method": {"name": "r²SCAN", "program": "dft", "known_error": "In our tests on 74 crystals, 83 quadrupole couplings of various elements lay typically 10% from the measured ones, and within 25% four times in five, though small ones can be far off."}, "notes": ["The gradients are for atoms at rest. Vzz is the tensor's principal value of largest size. A coupling is the size of eQVzz/h, for the isotope's tabulated quadrupole moment Q (Stone, IAEA, INDC(NDS)-0833, 2021). A site's number counts its element's sites in the structure's order."], "caution": "Some of these results are doubtful; see the notes after them.", "values": {"sites": {"Ba1": {"Vzz_1e21_V_per_m2": 4.35, "asymmetry": 0.62, "Vzz_axis": "along b (towards a neighbouring Ag)", "isotope": "137Ba", "quadrupole_coupling_size_MHz": 24.9, "highest_NQR_line_MHz": 13.2}, "Ba2": {"Vzz_1e21_V_per_m2": 1.9, "asymmetry": 0.42, "Vzz_axis": "towards a neighbouring Ag", "isotope": "137Ba", "quadrupole_coupling_size_MHz": 10.9, "highest_NQR_line_MHz": 5.59}, "Ag1": {"Vzz_1e21_V_per_m2": -6.0, "asymmetry": 0.57}, "Ag2": {"Vzz_1e21_V_per_m2": 8.78, "asymmetry": 0.07}, "Ag3": {"Vzz_1e21_V_per_m2": 8.09, "asymmetry": 0.15}}}, "structure": {"cell": {"a": 4.827, "b": 12.084, "c": 17.284}, "sites": [["Ba", "4c", 0, 0.1003, 0.25], ["Ba", "8f", 0, 0.3775, 0.0921], ["Ag", "4c", 0, 0.8057, 0.25], ["Ag", "8f", 0, 0.0903, 0.0506], ["Ag", "8f", 0, 0.3276, 0.6125]], "relaxed_in": "r²SCAN", "starting_structure": "a guess, made by putting other elements into another crystal's structure, and relaxing or resizing it with learned potentials"}, "ground_state": {"method": "r²SCAN", "program": "dft", "energy_above_hull_meV_per_atom": 5, "magnetic_order": "none"}, "notes_on_the_results": {"notes": ["At Ag1, Ag2 and Ag3, a coarser mesh of k-points may change the gradient by up to a quarter, or by 0.04 × 10²¹ V/m² where it is small."]}, "run_times": {"this_property": ["r²SCAN single point with electric field gradients, 2 runs (16 atoms): 19 s (160 k-points) and 25 s (480 k-points) on 16 vCPUs (AMD EPYC)."]}}